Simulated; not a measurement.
{"formula": "Zn4Te3Se", "space_group": "P-43m", "property": "surface energy and band edges", "of": {"face": "(3 3 1)", "terminations": ["Zn, with 3 Zn at 0.12 Å beneath it as cut", "Te3Se, with 3 Zn at 0.31 Å beneath it as cut"]}, "method": {"name": "r²SCAN+rVV10 on a slab", "program": "dft"}, "notes": ["The cut breaks 5.8 Zn–Te (2.62 Å) and 1.9 Zn–Se (2.49 Å) bonds per nm², for the two new faces together.", "The slab's two sides differ, so its energy and stress are their means, and any pair of numbers is in the order of the terminations.", "The slab is bare and stoichiometric. A learned potential (PET-OMat) chose its cut.", "The values leave out spin–orbit coupling.", "The remaining notes are on the crystal's structure and ground state.", "The gap in r²SCAN+rVV10 is typically 20 to 30% too narrow, by our tests.", "With spin–orbit coupling a gap in r²SCAN+rVV10 is usually too narrow, so it needn't be nearer the real one than the gap without."], "caution": "Some of these results are doubtful; see the notes after them.", "values": {"mean_surface_energy_J_per_m2": null, "ionisation_energy_eV": null, "electron_affinity_eV": null}, "structure": {"cell": {"a": 5.974}, "sites": [["Zn", "4e", 0.2406, 0.2406, 0.2406], ["Te", "3c", 0, 0.5, 0.5], ["Se", "1a", 0, 0, 0]], "relaxed_in": "r²SCAN+rVV10", "starting_structure": "an ordered model of a disordered alloy, made by putting other elements into a structure from the Materials Project or the Crystallography Open Database and relaxing it with the learned potential PET-OMat", "slab": {"atoms": 96, "thickness_A": 16.4, "surface_cell": {"a": 8.45, "b": 18.89, "gamma": 77.1}}}, "ground_state": {"method": "r²SCAN+rVV10", "program": "dft", "energy_above_hull_meV_per_atom": 18, "magnetic_order": "none"}, "notes_on_the_results": {"notes": ["As cut, the slab seems to have an electric field inside, from a polar cut or from charge that passes between its sides, and it wasn't relaxed. Another termination of this face needn't have one. Such a field tilts a slab's levels, and makes its energy depend on its thickness. So its figures are unreliable, and none is given as a value."], "on_the_method": {"known_error": "None applies, since it gives no value."}}, "run_times": {"this_property": ["The learned potential PET-OMat, first guess at the structure, which DFT may not use (8 atoms): 9 s on 4 vCPUs (Intel Xeon).", "The learned potential PET-OMat, screening and relaxations of candidate slabs, 4 runs (at most 128 atoms): from 57 s (1 face) to 2.3 min (9 faces) on 16 vCPUs, summing to 5.9 min.", "r²SCAN+rVV10 single point, 12 runs: from 6 s (8 atoms, 80 k-points) to 2.6 min (8 atoms, 1,134 k-points) on 4 vCPUs, summing to 10 min.", "r²SCAN+rVV10 single point, 9 runs: from 20 s (32 atoms, 16 k-points, cell with vacuum) to 14 min (96 atoms, 21 k-points, cell with vacuum) on 16 vCPUs, summing to 32 min.", "r²SCAN+rVV10 relaxation in a fixed cell, 3 runs (cell with vacuum): from 44 s (24 atoms, 6 k-points, 4 steps) to 2.9 min (24 atoms, 9 k-points, 5 steps) on 4 vCPUs, summing to 4.8 min.", "r²SCAN+rVV10 relaxation in a fixed cell (32 atoms, 9 k-points, cell with vacuum, 4 steps): 22 s on 16 vCPUs (AMD EPYC).", "r²SCAN+rVV10 single point with band energies, 2 runs (cell with vacuum): 64 s (32 atoms, 16 k-points, bands at 24 k-points) and 71 s (40 atoms, 12 k-points, bands at 22 k-points) on 16 vCPUs (AMD EPYC).", "r²SCAN+rVV10 single point with band energies, 2 runs (8 atoms, bands at 1 k-point): 5 s (32 k-points) and 8 s (54 k-points) on 4 vCPUs (AMD EPYC).", "HSE06 single point with band energies (8 atoms, 54 k-points, bands at 1 k-point): 21 s on 16 vCPUs (AMD EPYC).", "HSE06 single point, 2 runs (24 atoms, cell with vacuum): 8.2 min (9 k-points) and 8.3 min (6 k-points) on 16 vCPUs (AMD EPYC).", "Together these used 16 vCPU-hours.", "These runs were for 6 cuts of its faces together."]}}